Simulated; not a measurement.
{"material": "rutile TiO₂ with 1 B for Ti and 1 F for O in 16 formula units, in the lowest arrangement found, stress-free", "wanted": "its energy against competing phases", "series": ["rutile TiO₂ with 1 M for Ti and 1 F for O in 16 formula units, in the lowest arrangement found, stress-free: M changes", "rutile TiO₂ with n times 1 B for Ti and 1 F for O, in the lowest arrangement found, stress-free: the share changes", "rutile TiO₂ with 1 B for Ti in 16 formula units, made neutral, in the lowest arrangement found, stress-free: what makes it neutral changes"], "method": "Plane-wave PAW DFT in VASP 6.6.1 (a patched build, r10), at 0 K and without spin, in a neutral periodic cell, Ti₁₅BO₃₁F. It has a cutoff of 600 eV, mostly the GW potentials, a correction for Pulay stress, and 8 k-points, moved a quarter of a step off Γ. The learned potential PET-MAD relaxed all 8 distinct arrangements of the added and missing atoms. It then searched for distortions from 178 shaken starts, and PBEsol relaxed its lowest 4 minima and went on from the lowest. The arrangements had two searches, of which the second and longer favoured symmetric ones, and replaced the first only if PBEsol put it 3 meV per formula unit lower. Each functional relaxed the atoms and the lattice itself, and went on downhill wherever a vibration at Γ was unstable, alone or with a strain, whose stiffness was taken from the learned potential. So only distortions with this cell's period were tried. Each other phase has its own search and relaxations, in a cell and on a k-mesh of its own. The α-PbO₂-type cell had no test of its vibrations in DFT. HSE06's energies are for the r²SCAN+rVV10 structures, as PBEsol's on a fine k-mesh plus the hybrid's change from it on a coarse one.", "definitions": "A formula unit is that of the undoped host, TiO₂, with its share of any added or missing atoms. Energies have no zero-point or thermal part, and no surfaces. A cell's framework is the bonds of the cations on Ti's sites, up to 1.3 times each one's mean length. The cell counts as its phase while it keeps most of the ideal framework's bonds, gains few others, and keeps roughly its shape, so it may be tilted, distorted, or rebuilt around a dopant. Coordinations are Hoppe's effective ones.", "known_errors": ["Against measurements, where the first method is judged by marks that were set beforehand.", "The enthalpy from undoped rutile to anatase, brookite and α-PbO₂-type TiO₂, in r²SCAN+rVV10, PBEsol, the LDA and HSE06: 3 changes are off by 169%, 287%, 240% and 305% of their mean size (mark 50%); the sign is right in 0, 0, 0 and 0 of 3 (mark 100%). That misses.", "Every method here puts undoped anatase, brookite and α-PbO₂-type TiO₂ below rutile, though all three are measured to lie above it.", "In four cases, finer k-meshes moved these energies by up to 1.5 meV per formula unit (6% of that difference), and HSE06's by up to 4 meV (1% of that one).", "A doped cell is one arrangement, and not an average over them. So the arrangement, and the cell's shape, can decide the sign of a change, and of a trend with the share.", "The learned potential slightly favours polar forms. Of the first 135 cells that were searched again from another seed, two ended lower, by 1 and 4 meV per formula unit. "], "the anatase phase's energy over the rutile one's, in meV per formula unit": {"r²SCAN+rVV10": 25.6, "PBEsol": -29.2, "LDA": -1.1, "HSE06": -55.7, "methods_agree_on_the_sign": "no"}, "the α-PbO₂-type phase's energy over the rutile one's, in meV per formula unit": {"r²SCAN+rVV10": -2.5, "PBEsol": 2.4, "LDA": -5.2, "HSE06": 17.1, "methods_agree_on_the_sign": "no"}, "changes": {"from": "rutile TiO₂, stress-free", "the anatase phase's energy over the rutile one's, in meV per formula unit": {"r²SCAN+rVV10": 29.9, "PBEsol": 33.6, "LDA": 33.5, "HSE06": 35.6, "methods_agree_on_the_sign": "yes"}, "the α-PbO₂-type phase's energy over the rutile one's, in meV per formula unit": {"r²SCAN+rVV10": 24.1, "PBEsol": 24.8, "LDA": 23.3, "HSE06": 23.3, "methods_agree_on_the_sign": "yes"}}, "each_phase_in_r²SCAN+rVV10": {"rutile": {"space_group": "P1", "a_b_c_A": [4.618, 4.578, 2.935], "volume_per_formula_unit_A3": 31.03, "mean_bond_A_and_coordination": {"Ti": [1.945, 5.8], "B": [1.39, 3.0]}, "framework's_bonds": {"ideal": 96, "lost": 3, "new": 0}, "largest_shift_from_an_ideal_site_A": 1.13, "HSE06_gap_eV": 3.54}, "anatase": {"space_group": "P1", "a_b_c_A": [3.787, 3.78, 9.45], "volume_per_formula_unit_A3": 33.81, "mean_bond_A_and_coordination": {"Ti": [1.94, 5.8], "B": [1.379, 3.0]}, "framework's_bonds": {"ideal": 96, "lost": 3, "new": 0}, "largest_shift_from_an_ideal_site_A": 1.11, "HSE06_gap_eV": 3.75}, "α-PbO₂-type": {"space_group": "P1", "a_b_c_A": [4.556, 5.483, 4.874], "volume_per_formula_unit_A3": 30.44, "mean_bond_A_and_coordination": {"Ti": [1.937, 5.5], "B": [1.387, 3.0]}, "framework's_bonds": {"ideal": 96, "lost": 3, "new": 0}, "largest_shift_from_an_ideal_site_A": 1.12, "HSE06_gap_eV": 4.2}}, "run_times": ["a search with the learned potential PET-MAD, 3 runs (48 atoms): 180 to 275 s each on 16 vCPUs (AMD EPYC, Intel Xeon).", "a search with the learned potential PET-MAD, 3 runs (48 atoms): 292 to 431 s each on 32 vCPUs (AMD EPYC).", "PBEsol relaxation in VASP, 14 runs (48 atoms): 134 to 1,282 s each on 32 vCPUs (AMD EPYC, Intel Xeon).", "PBEsol forces on displaced atoms in VASP, 35 runs (48 atoms): 891 to 3,291 s each on 32 vCPUs (AMD EPYC, Intel Xeon).", "r²SCAN+rVV10 relaxation in VASP, 4 runs (48 atoms): 432 to 1,579 s each on 32 vCPUs (AMD EPYC).", "PBEsol permittivity and Born charges by perturbation theory in VASP, 3 runs (48 atoms): 1,252 to 3,432 s each on 32 vCPUs (AMD EPYC).", "r²SCAN+rVV10 forces on displaced atoms in VASP, 17 runs (48 atoms): 908 to 2,243 s each on 32 vCPUs (AMD EPYC, Intel Xeon).", "r²SCAN+rVV10 relaxation under constant forces in VASP, 4 runs (48 atoms): 1,434 to 3,604 s each on 32 vCPUs (AMD EPYC, Intel Xeon).", "r²SCAN+rVV10 levels on a fine mesh in VASP (48 atoms): 1,557 s on 32 vCPUs (AMD EPYC).", "PBEsol relaxation under constant forces in VASP, 2 runs (48 atoms): 969 to 1,122 s each on 32 vCPUs (AMD EPYC).", "PBEsol levels on a fine mesh in VASP, 4 runs (48 atoms): 443 to 917 s each on 32 vCPUs (AMD EPYC, Intel Xeon).", "LDA relaxation in VASP, 3 runs (48 atoms): 147 to 895 s each on 32 vCPUs (AMD EPYC).", "LDA forces on displaced atoms in VASP, 14 runs (48 atoms): 173 to 2,198 s each on 32 vCPUs (AMD EPYC, Intel Xeon).", "LDA permittivity and Born charges by perturbation theory in VASP (48 atoms): 4,123 s on 32 vCPUs (AMD EPYC).", "LDA relaxation under constant forces in VASP, 2 runs (48 atoms): 477 to 639 s each on 32 vCPUs (AMD EPYC, Intel Xeon).", "LDA levels on a fine mesh in VASP (48 atoms): 973 s on 32 vCPUs (AMD EPYC).", "HSE06 single point in VASP, 3 runs (48 atoms): 1,303 to 1,730 s each on 32 vCPUs (AMD EPYC, Intel Xeon).", "dielectric-dependent hybrid single point in VASP (48 atoms): 1,575 s on 32 vCPUs (Intel Xeon)."]}